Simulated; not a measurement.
{"formula": "KLi2CeCl6", "space_group": "R3", "property": "magnetic ground state among collinear orders", "method": {"name": "r²SCAN+U (U = 1 eV on Ce)", "program": "dft", "known_error": "On oxides and halides of Ce and uranium we have tested it on only two measured magnets, which are too few to give its error."}, "notes": ["The moments are spins alone, and a site's is that within a sphere whose radius is about 0.4 of its atom's shortest bond.", "The electrons with a U may settle in several states, and this is the lowest that a search found in this cell. The moment on Ce is the spin alone, without the orbital moment, which opposes the spin and is usually larger.", "In our tests on UO₂, CeO₂ and CeF₃, the gap in r²SCAN+U was about 1 to 3 eV too narrow (against the measured gaps in Chen and Kaltsoyannis, J. Phys. Chem. C 126, 11426, 2022; Lukens et al., Chemical Science, 2023; and Itoh et al., Journal of Luminescence, 2009)."], "caution": "Some of these results are doubtful; see the notes after them.", "values": {"magnetic_order": "ferromagnetic", "kind_of_order_is_decided_in_this_method": false, "net_moment_μB_per_formula_unit": 1.0, "magnetisation_T": 0.046, "site_moments_μB": {"Ce": 0.99}}, "structure": {"cell": {"a": 6.928, "c": 18.214}, "sites": [["K", "3a", 0, 0, 0], ["Li", "3a", 0, 0, 0.2198], ["Li", "3a", 0, 0, 0.725], ["Ce", "3a", 0, 0, 0.5201], ["Cl", "9b", 0.0005, 0.3726, 0.4623], ["Cl", "9b", 0.0935, 0.7522, 0.2917]], "relaxed_in": "r²SCAN+U (U = 1 eV on Ce)", "starting_structure": "a calculated one from the Alexandria database"}, "ground_state": {"method": "r²SCAN+U", "program": "dft", "energy_above_hull_meV_per_atom": 53}, "notes_on_the_results": {"notes": ["The lowest orders that were compared lie within 1 meV per magnetic atom of each other, so in this method the crystal would order only below about 10 K, if at all, unless other pairs of spins couple more strongly.", "The magnetic order is undecided, since the lowest states are too close to rank with confidence. One of them has opposed spins and no net moment, and the values are for another.", "This is the lowest state found from five collinear starts. With the full k-points, and relaxed only where that promised a gain, the best other state, in which the share of Ce–Ce pairs that are opposed is none at 6.93 Å and all at 7.27 Å, lies within 0.1 meV per Ce of it."]}}